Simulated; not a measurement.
{"material": "amorphous Ta₀.₆P₀.₄O₂.₅ on GaN", "family": "amorphous insulators on GaN and silicon carbide", "design": {"channel": "GaN", "host": "Ta", "guest": "P", "share": 0.4, "nitrogen": 0}, "what": "one cell of amorphous Ta₀.₆P₀.₄O₂.₅", "formula": "Ta18O75P12", "method": "Quenched from the melt with the learned potential PET-MAD, which also gave the vibrations, and relaxed with its cell in r²SCAN (our DFT code). The gap with vibrations is from one snapshot, so its difference from the gap at rest is noisy. A gap is at Γ. It passes over one filled level for every 20 anions, and up to as many empty ones that are spread over fewer than ten atoms. The optical permittivity is from r²SCAN in VASP.", "check_against_measurements": {"summary": "Barriers for holes were compared with 18 photoemission values from three groups, mostly of simple oxides on GaN. A change of insulator within one group's values was 0.63 eV off, against 1.03 eV for predicting no change, but among the metal oxides alone it was hardly better than predicting no change. Barriers for electrons failed the same check (1.6 eV off, no better than no change), and oxynitrides, the interface's own dipole and the other properties are unchecked.", "properties": {"barrier for holes": {"bar": "missed, with an error in a change of 0.63 eV, where 0.5 was allowed and predicting no change gives 1.03", "least_change_taken_as_resolved": "0.65 eV"}}, "failed": {"barrier for electrons": "an error in a change of 1.63 eV, against a bar of 0.50 and 1.60 for predicting no change"}}, "known_limit": "Against 12 measured cases on GaN and SiC, ten of this method's conduction edges were within about 0.8 eV, as often high as low. MgO's was about 3 eV too low, and that of an oxide of Al and Ti 1.5 eV too high. So a change in the barrier for electrons between insulators was no better than predicting none.", "caveats": ["By our own rule, a cell is partly crystallised if its cations' strongest Bragg peak is over half a perfect crystal's. Glassy ones have 0.15 to 0.4 of it, and some lie between.", "The hybrid's gaps of these glasses can miss those of real films by about 2 eV either way. Silica's is 9.9 eV against a measured 8.9 (Afanas'ev and Stesmans, 2000), and MgO's barriers on GaN are 2.3 eV for holes and 0.1 for electrons, against a measured 1.2 and 2.8 (Supardan and colleagues, 2019)."], "quench_ps": 13.8, "partly_crystallised": false, "density_g_cm3": 4.831, "optical_permittivity_zz": 3.066, "gap_ev": {"r2scan": 3.942, "hse06": 5.046, "dielectric_dependent_pbe0": 6.547, "dielectric_dependent_pbe0_with_vibrations": 6.261}, "cations": {"P": {"anions_around": 4.0, "median_bond_angstrom": 1.536}, "Ta": {"anions_around": 5.722, "median_bond_angstrom": 1.984}}, "largest_force_left_ev_angstrom": 0.047, "structure_from_learned_potential": {"lattice_angstrom": [[11.86, 0.0, 0.0], [0.0, 11.86, 0.0], [0.0, 0.0, 11.86]], "sites_fractional": [["O", 0.0454, 0.683, 0.8635], ["O", 0.0772, 0.4337, 0.6529], ["O", 0.479, 0.9623, 0.2492], ["O", 0.0687, 0.8961, 0.1145], ["O", 0.3411, 0.5297, 0.0764], ["O", 0.7358, 0.9404, 0.6342], ["O", 0.4478, 0.8313, 0.941], ["O", 0.66, 0.3074, 0.9627], ["Ta", 0.8968, 0.518, 0.1443], ["O", 0.4779, 0.1933, 0.4517], ["Ta", 0.523, 0.4687, 0.5495], ["O", 0.7092, 0.8807, 0.936], ["O", 0.6247, 0.0898, 0.5335], ["Ta", 0.7682, 0.1059, 0.163], ["O", 0.9199, 0.8407, 0.9528], ["O", 0.5802, 0.627, 0.5476], ["P", 0.9492, 0.6296, 0.7955], ["O", 0.9628, 0.5001, 0.8248], ["O", 0.8215, 0.3145, 0.8387], ["O", 0.6786, 0.9056, 0.4362], ["P", 0.7886, 0.3138, 0.9688], ["P", 0.4697, 0.505, 0.063], ["Ta", 0.1918, 0.5133, 0.1359], ["O", 0.8406, 0.4233, 0.0163], ["O", 0.6223, 0.3745, 0.6348], ["O", 0.2479, 0.6047, 0.6141], ["Ta", 0.0595, 0.7701, 0.0133], ["O", 0.9088, 0.4903, 0.5358], ["O", 0.4791, 0.3745, 0.0744], ["O", 0.3578, 0.9353, 0.7496], ["P", 0.3851, 0.2805, 0.4146], ["O", 0.431, 0.7636, 0.61], ["O", 0.4297, 0.514, 0.6784], ["O", 0.6907, 0.1373, 0.7407], ["O", 0.7425, 0.4912, 0.2019], ["O", 0.593, 0.8196, 0.754], ["P", 0.8593, 0.4851, 0.4102], ["O", 0.0923, 0.2741, 0.8505], ["O", 0.8408, 0.9993, 0.0592], ["P", 0.1136, 0.1425, 0.8189], ["O", 0.0864, 0.566, 0.4821], ["O", 0.2558, 0.4783, 0.782], ["O", 0.5175, 0.5501, 0.1798], ["O", 0.9243, 0.6528, 0.0832], ["Ta", 0.387, 0.0889, 0.8156], ["P", 0.3184, 0.5702, 0.7143], ["P", 0.4864, 0.091, 0.5412], ["O", 0.8229, 0.0538, 0.4816], ["O", 0.3107, 0.9063, 0.1222], ["O", 0.273, 0.2159, 0.3933], ["Ta", 0.5955, 0.8679, 0.2869], ["O", 0.1436, 0.4682, 0.9737], ["Ta", 0.1091, 0.428, 0.8326], ["Ta", 0.7355, 0.2748, 0.7055], ["O", 1.0, 0.6309, 0.6642], ["O", 0.4388, 0.9853, 0.5027], ["O", 0.2408, 0.1508, 0.7799], ["O", 0.0338, 0.1058, 0.7332], ["O", 0.1742, 0.8493, 0.9412], ["O", 0.2211, 0.7578, 0.4091], ["O", 0.4522, 0.1404, 0.6548], ["O", 0.1458, 0.6617, 0.0973], ["Ta", 0.6344, 0.5581, 0.2889], ["P", 0.8301, 0.9299, 0.9513], ["O", 0.8316, 0.0039, 0.8442], ["O", 0.5023, 0.7814, 0.4082], ["O", 0.1877, 0.1026, 0.165], ["O", 0.8343, 0.2136, 0.0337], ["O", 0.5222, 0.5537, 0.963], ["O", 0.4118, 0.3223, 0.2977], ["P", 0.0255, 0.5282, 0.5868], ["O", 0.5408, 0.0175, 0.826], ["O", 0.344, 0.6691, 0.7934], ["O", 0.0372, 0.4552, 0.1592], ["O", 0.0297, 0.1935, 0.4476], ["O", 0.9243, 0.5457, 0.318], ["O", 0.6467, 0.2048, 0.1609], ["O", 0.4036, 0.6074, 0.463], ["Ta", 0.5285, 0.2219, 0.0418], ["O", 0.2214, 0.3449, 0.1577], ["O", 0.8598, 0.1579, 0.2774], ["Ta", 0.2785, 0.2193, 0.2198], ["O", 0.1137, 0.0826, 0.9351], ["Ta", 0.4373, 0.8078, 0.7861], ["O", 0.7456, 0.5374, 0.4254], ["O", 0.8559, 0.3586, 0.385], ["O", 0.4618, 0.2102, 0.8951], ["O", 0.8353, 0.6743, 0.795], ["O", 0.553, 0.0536, 0.0405], ["Ta", 0.8868, 0.2012, 0.435], ["Ta", 0.4644, 0.9254, 0.0781], ["Ta", 0.238, 0.6174, 0.4357], ["P", 0.7163, 0.9926, 0.5187], ["O", 0.3331, 0.0322, 0.9537], ["P", 0.4819, 0.7078, 0.5091], ["O", 0.8324, 0.2573, 0.589], ["O", 0.6658, 0.7082, 0.2896], ["O", 0.5598, 0.4565, 0.3985], ["O", 0.3862, 0.3704, 0.509], ["O", 0.5675, 0.8166, 0.1334], ["Ta", 0.6754, 0.9563, 0.788], ["O", 0.7057, 0.9803, 0.2354], ["Ta", 0.1908, 0.9805, 0.0474], ["O", 0.4003, 0.1781, 0.1319], ["O", 0.2276, 0.5456, 0.2912]]}, "structure_after_r2scan": {"lattice_angstrom": [[12.461, -0.183, -0.229], [-0.183, 11.64, 0.331], [-0.229, 0.331, 11.459]], "sites_fractional": [["O", 0.9912, 0.7154, 0.8509], ["O", 0.0732, 0.4348, 0.6462], ["O", 0.4519, 0.9771, 0.2402], ["O", 0.0958, 0.8691, 0.1332], ["O", 0.3403, 0.5317, 0.0695], ["O", 0.7394, 0.9339, 0.6622], ["O", 0.4506, 0.819, 0.9713], ["O", 0.6692, 0.3145, 0.9116], ["Ta", 0.895, 0.5189, 0.1366], ["O", 0.5113, 0.2049, 0.4538], ["Ta", 0.5236, 0.4727, 0.5491], ["O", 0.7234, 0.8548, 0.9532], ["O", 0.6453, 0.0842, 0.5372], ["Ta", 0.7205, 0.1309, 0.1692], ["O", 0.9239, 0.8826, 0.9986], ["O", 0.5711, 0.634, 0.5518], ["P", 0.9452, 0.6124, 0.7879], ["O", 0.0071, 0.5053, 0.843], ["O", 0.8428, 0.3082, 0.8352], ["O", 0.6803, 0.8875, 0.4598], ["P", 0.7896, 0.3148, 0.9559], ["P", 0.4602, 0.5375, 0.0401], ["Ta", 0.1863, 0.5025, 0.1208], ["O", 0.8316, 0.4249, 0.0116], ["O", 0.6193, 0.3776, 0.6378], ["O", 0.2474, 0.5828, 0.6048], ["Ta", 0.0498, 0.7741, 0.0055], ["O", 0.9096, 0.4892, 0.5296], ["O", 0.4948, 0.4146, 0.0171], ["O", 0.3775, 0.9074, 0.7734], ["P", 0.4099, 0.2763, 0.4092], ["O", 0.4283, 0.7545, 0.6224], ["O", 0.4288, 0.5062, 0.6811], ["O", 0.6744, 0.1308, 0.7513], ["O", 0.7455, 0.5393, 0.1835], ["O", 0.5871, 0.8092, 0.7809], ["P", 0.8448, 0.4865, 0.4079], ["O", 0.1021, 0.2437, 0.8082], ["O", 0.7912, 0.9932, 0.1066], ["P", 0.137, 0.1111, 0.8141], ["O", 0.0814, 0.582, 0.471], ["O", 0.2623, 0.4444, 0.7735], ["O", 0.5231, 0.5731, 0.1537], ["O", 0.9293, 0.6603, 0.0802], ["Ta", 0.3994, 0.0674, 0.8081], ["P", 0.3186, 0.5503, 0.7105], ["P", 0.5178, 0.0839, 0.5256], ["O", 0.8292, 0.0399, 0.4937], ["O", 0.3208, 0.8768, 0.1185], ["O", 0.3112, 0.1951, 0.3947], ["Ta", 0.5711, 0.8965, 0.3123], ["O", 0.1657, 0.4148, 0.9733], ["Ta", 0.1217, 0.4007, 0.8222], ["Ta", 0.7236, 0.2738, 0.7215], ["O", 0.0002, 0.6316, 0.6583], ["O", 0.4823, 0.9873, 0.4556], ["O", 0.2573, 0.1228, 0.7706], ["O", 0.0641, 0.0421, 0.7428], ["O", 0.1588, 0.8586, 0.9308], ["O", 0.2327, 0.7603, 0.3984], ["O", 0.467, 0.0979, 0.6411], ["O", 0.1394, 0.6457, 0.0523], ["Ta", 0.636, 0.5813, 0.2773], ["P", 0.8169, 0.939, 0.9926], ["O", 0.805, 0.0275, 0.8875], ["O", 0.4799, 0.786, 0.409], ["O", 0.2207, 0.084, 0.1734], ["O", 0.8131, 0.2107, 0.0362], ["O", 0.4879, 0.6133, 0.934], ["O", 0.4287, 0.322, 0.2861], ["P", 0.0231, 0.5338, 0.5761], ["O", 0.5463, 0.0039, 0.8665], ["O", 0.3263, 0.6478, 0.7934], ["O", 0.0353, 0.4618, 0.1402], ["O", 0.9955, 0.2309, 0.4487], ["O", 0.9232, 0.5151, 0.3108], ["O", 0.6404, 0.2668, 0.1427], ["O", 0.3973, 0.6028, 0.4642], ["Ta", 0.5265, 0.2516, 0.0163], ["O", 0.2137, 0.336, 0.1845], ["O", 0.8223, 0.1799, 0.2815], ["Ta", 0.2977, 0.2153, 0.214], ["O", 0.1472, 0.0845, 0.9472], ["Ta", 0.4463, 0.7676, 0.8226], ["O", 0.7572, 0.5712, 0.4108], ["O", 0.8006, 0.364, 0.401], ["O", 0.4715, 0.2088, 0.8669], ["O", 0.8295, 0.5918, 0.7742], ["O", 0.5676, 0.0897, 0.0635], ["Ta", 0.8596, 0.2069, 0.4442], ["Ta", 0.4651, 0.9447, 0.0778], ["Ta", 0.2358, 0.6155, 0.4266], ["P", 0.7269, 0.9789, 0.5351], ["O", 0.3568, 0.0297, 0.964], ["P", 0.4689, 0.7065, 0.5158], ["O", 0.8109, 0.2508, 0.602], ["O", 0.639, 0.7315, 0.3014], ["O", 0.5686, 0.4742, 0.3947], ["O", 0.4007, 0.3647, 0.502], ["O", 0.5846, 0.8669, 0.1489], ["Ta", 0.6709, 0.9508, 0.8138], ["O", 0.6549, 0.0375, 0.2878], ["Ta", 0.2058, 0.9598, 0.0607], ["O", 0.3953, 0.2198, 0.0934], ["O", 0.2208, 0.5481, 0.2779]]}, "run_times": ["r²SCAN and HSE06 on the channel's crystal in our DFT code (4 atoms): 11 s on 16 vCPUs (Intel Xeon).", "melt, quench and vibrations of the glass with PET-MAD, 6 runs (105 atoms): 2,458 to 2,575 s each on 4 vCPUs (AMD EPYC).", "r²SCAN relaxation of the glass in our DFT code, 6 runs (105 atoms): 384 to 1,016 s each on 16 vCPUs (AMD EPYC, Intel Xeon).", "levels of the glass in our DFT code, once with HSE06 and twice with dielectric-dependent PBE0, 6 runs (105 atoms): 274 to 601 s each on 16 vCPUs (AMD EPYC, Intel Xeon).", "melt and quench of the insulator on the channel with PET-MAD, 10 runs (282 atoms): 1,013 to 1,696 s each on 16 vCPUs (AMD EPYC, Intel Xeon).", "r²SCAN relaxation of the stack in our DFT code, 10 runs (372 atoms): 425 to 1,345 s each on 16 vCPUs (AMD EPYC, Intel Xeon)."]}